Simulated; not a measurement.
{"formula": "CaCu2GeSe4", "space_group": "I-42m", "property": "orbital make-up of the electronic states", "method": {"name": "r²SCAN, with Löwdin's projections of the states", "program": "our DFT code", "known_error": "In our tests on 61 crystals, our DFT code and VASP agreed within 0.05 eV on a centre and 1 point on a share nine times in ten, but another choice of orbitals often changes a share by 10 to 60% of itself, and typically moves a centre by 0.1 eV, or by 0.3 for an early metal's d and 0.7 for a metal's p."}, "notes": ["Our DFT code projects the states on free atoms' orbitals, made orthogonal by Löwdin's method, and our own script averages over energy, so counts and shares are approximate.", "A shell's centre is the mean energy of the middle 80% of its filled states, over all its element's atoms, and its marks are the means around their 10% and 90% points. Its count includes its share of the bonds, so a formally empty shell has one too.", "Energies are from the valence-band top, and states are counted down to −12 eV, or −17 for Ge 4s, Ge 4p and Se 4p. A shell may have gaps between its marks, so its centre is a mean and needn't be a level. Weight in a distant band can pull a mark far out, and the centre too.", "The shares of the highest filled and the lowest empty state are means over any states that are degenerate with them. Those within 0.3 eV can differ, since a flatter band nearby can outweigh that state.", "The empty d shell of Ca is projected on for the shares, and not for the counts.", "The d shell of Ca is wide enough to take in part of the neighbours' states, so its weight in the filled states can be too high.", "These states are calculated without spin–orbit coupling, which would split Se 4p.", "The remaining notes are on the crystal's structure and ground state.", "r²SCAN puts Cu's and Ag's filled d levels too high, so such a compound's gap is typically 0.6 to 1.1 eV too narrow, and can close."], "caution": "Some of these results are doubtful; see the notes after them.", "values": {"filled_shells": {"Cu 3d": {"electrons_per_atom": 9.8, "centre_eV": -1.73, "lower_mark_eV": -3.4, "upper_mark_eV": -0.7}, "Ge 4s": {"electrons_per_atom": 1.3, "centre_eV": -10.09, "lower_mark_eV": -14.6, "upper_mark_eV": -6.0}, "Ge 4p": {"electrons_per_atom": 2.2, "centre_eV": null, "lower_mark_eV": null, "upper_mark_eV": -2.1}, "Se 4p": {"electrons_per_atom": 4.8, "centre_eV": -3.35, "lower_mark_eV": -5.6, "upper_mark_eV": -0.8}}, "shares_within_0.3_eV_of_the_valence_band_top_percent": {"Cu 3d": 47, "Se 4p": 45, "Ca 3d": 2, "Ge 4p": 1, "Ge 4s": 1, "the rest": 5}, "shares_within_0.3_eV_of_the_conduction_band_bottom_percent": {"Se 4p": 30, "Ge 4s": 17, "Ca 3d": 5, "Cu 3d": 2, "the rest": 45}, "shares_of_the_highest_filled_state_percent": {"Se 4p": 48, "Cu 3d": 45, "Ge 4p": 1, "Ca 3d": 1, "the rest": 5}, "shares_of_the_lowest_empty_state_percent": {"Se 4p": 21, "Ge 4s": 16, "Ca 3d": 1, "the rest": 61}}, "structure": {"cell": {"a": 6.147, "c": 10.146}, "sites": [["Ca", "2a", 0, 0, 0], ["Cu", "4d", 0, 0.5, 0.25], ["Ge", "2b", 0, 0, 0.5], ["Se", "8i", 0.2169, 0.2169, 0.3574]], "relaxed_in": "r²SCAN", "starting_structure": "a calculated one from the Alexandria database"}, "ground_state": {"method": "r²SCAN", "program": "our DFT code", "energy_above_hull_meV_per_atom": 85, "magnetic_order": "none"}, "notes_on_the_results": {"notes": ["Part of Ge 4p lies far down, among the s bands, which pull its lower mark down to −13.5 eV, and can pull its centre too, which comes out at −6.19 eV, so neither is given as a value.", "The rest of the states lies in shells that aren't named, such as most elements' outer s, or in no orbital, as between the atoms. At the conduction-band bottom it is so large that the named shells are a poor description. Most metals' empty p shells aren't projected on, so their neighbours' counts and shares take in part of that weight."]}, "run_times": {"this_property": ["Our DFT code, r²SCAN single point with density of states, 2 runs (8 atoms, 5×5×5 k-mesh, 11×11×11 k-mesh for the density of states): 17 to 21 s each on 16 vCPUs (AMD EPYC).", "Of these, the runs added for the analysis of the shells (methods run: r²SCAN) used 4.5 vCPU-minutes.", "Of these, the runs added for the analysis of the band edges (methods run: r²SCAN) used 5.6 vCPU-minutes.", "A calculation may also rest on runs that weren't added for it."]}}